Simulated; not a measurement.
{"formula": "Mg2ZnInGa", "space_group": "P2_1/m", "property": "electric field gradients and quadrupole couplings", "method": {"name": "r²SCAN", "program": "dft", "known_error": "In our tests on 74 crystals, 83 quadrupole couplings of various elements lay typically 10% from the measured ones, and within 25% four times in five, though small ones can be far off."}, "notes": ["The gradients are for atoms at rest. Vzz is the tensor's principal value of largest size. A coupling is the size of eQVzz/h, for the isotope's tabulated quadrupole moment Q (Stone, IAEA, INDC(NDS)-0833, 2021). A site's number counts its element's sites in the structure's order.", "Spin–orbit coupling is left out, which can move the gradients at and beside In. In our tests it moved some heavy elements' by next to nothing, and Bi's in Bi₂Se₃ by over half."], "caution": "Some of these results are doubtful; see the notes after them.", "values": {"sites": {"Mg1": {"Vzz_1e21_V_per_m2": -0.34, "asymmetry": 0.25, "isotope": "25Mg", "quadrupole_coupling_size_MHz": 1.64, "highest_NQR_line_MHz": 0.487}, "Mg2": {"Vzz_1e21_V_per_m2": -1.04, "asymmetry": 0.38, "isotope": "25Mg", "quadrupole_coupling_size_MHz": 5.02, "highest_NQR_line_MHz": 1.47}, "Zn": {"Vzz_1e21_V_per_m2": 2.07, "asymmetry": 0.44, "isotope": "67Zn", "quadrupole_coupling_size_MHz": 6.11, "highest_NQR_line_MHz": 1.77}, "In": {"Vzz_1e21_V_per_m2": 11.4, "asymmetry": 0.53, "isotope": "115In", "quadrupole_coupling_size_MHz": 214, "highest_NQR_line_MHz": 34.7}, "Ga": {"Vzz_1e21_V_per_m2": 5.32, "asymmetry": 0.41, "Vzz_axis": "at 72° to its shortest bond (to Zn)", "isotope": "69Ga", "quadrupole_coupling_size_MHz": 22.0, "highest_NQR_line_MHz": 11.3}}}, "structure": {"cell": {"a": 6.501, "b": 4.043, "c": 7.829, "beta": 89.81}, "sites": [["Mg", "2e", -0.0198, 0.25, 0.3238], ["Mg", "2e", 0.4943, 0.25, 0.1986], ["Zn", "2e", 0.7192, 0.25, 0.624], ["In", "2e", 0.8357, 0.25, 0.9574], ["Ga", "2e", 0.3257, 0.25, 0.5721]], "relaxed_in": "r²SCAN", "starting_structure": "a calculated one from the Alexandria database"}, "ground_state": {"method": "r²SCAN", "program": "dft", "energy_above_hull_meV_per_atom": 65, "magnetic_order": "none"}, "notes_on_the_results": {"notes": ["By Löwdin's projections, Ga's p orbital along the axis of Vzz holds 0.93 electrons, and the two across it 1.13 each on average. These counts move charge from anions to cations, so they compare only between sites with like neighbours, and to about 0.03 electron. In our tests such counts followed large changes of a gradient, but not always those of about 10%.", "At Mg1, Mg2, Zn and In, a coarser mesh of k-points may change the gradient by up to a quarter, or by 0.04 × 10²¹ V/m² where it is small.", "The remaining notes are on the crystal's structure and ground state.", "The crystal's relaxation moved far from the starting structure."]}, "run_times": {"this_property": ["r²SCAN single point with electric field gradients, 2 runs (10 atoms): 24 s (880 k-points) and 38 s (1,890 k-points) on 16 vCPUs (AMD EPYC).", "r²SCAN single point (10 atoms, 420 k-points): 15 s on 16 vCPUs (AMD EPYC).", "Together these used 21 vCPU-minutes."]}}